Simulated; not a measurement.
{"property": "core-level binding energies and their shifts (XPS)", "surface": "bare Cu(111)", "species": "PH3 (phosphine), adsorbed whole. Its P is bonded to 1 Cu of the surface.", "structure_from": "r²SCAN+rVV10 in our DFT code relaxed it, after a search with a learned potential. It's the lowest structure found in which the adsorbate stays whole, and its reactions, which may lead lower, weren't searched for. In that functional it lies at -0.97 eV from the clean slab and the free adsorbate.", "series": ["Core levels after adsorption of the hydrides of Si, P, S and Cl on bare Cu(111), changing the element", "Core levels after adsorption of the hydrides of group 15 on bare Cu(111), changing the element", "Core levels after adsorption of compounds of P on bare Cu(111), changing the ligands", "Core levels after adsorption of the compounds MH3 on bare Cu(111), changing the central atom M", "Core levels after adsorption of PH3 on the close-packed faces of bare metals, changing the metal", "Core levels after adsorption of PH3 on bare Cu, changing the face", "Core levels after adsorption of PH3 on the metals, nitrides and oxides that meet in selective deposition, changing the surface"], "slab": "The slab was cut from the bulk crystal, with 4 atomic layers. The lowest 2 are held at the bulk's places. Here its cell has 64 Cu, P and 3 H in all, on 0.88 nm², which makes 1.14 of the added species per nm².", "definition": "A binding energy is the energy that takes one electron out of that atom's core shell, with the other electrons relaxed and the nuclei held, as in the main line of an X-ray photoelectron spectrum (XPS). It counts from the Fermi level. For a shift from a gas, the clean face's work function is added. A shift is this line less the other, so that a positive one is a higher binding energy. Its initial-state part is the change in the depth of the shell's Kohn–Sham level without a hole, and its final-state part is the rest, which is negative where the hole is better screened. Satellites, multiplets and vibrations are left out.", "method": "Plane-wave PAW DFT in VASP 6.6.1, in r²SCAN, RPBE and PBEsol, all on that one structure, with a cutoff of 450 eV, real-space projectors, Gaussian smearing of 0.15 eV, a shifted 4×4 mesh, and the Coulomb kernel cut off across the vacuum. The PAW files are Cu, P_GW and H. Each energy is the difference of two self-consistent total energies, with and without the hole (ΔSCF). The hole is spherical and has no spin, and the rest of the core is frozen. The runs have no spin. The electron goes to the Fermi level. Our own classical correction, for a charge and its mirror image with the calculated dipole, takes out the repulsion of the hole's periodic images. Charges are Bader's, from critic2, and count the hole's own. They're only a rough guide to a shift, since a hole makes its atom's basin swell, and the border between two atoms of one element moves easily. So a species' gain of Bader electrons overstates what the hole draws from the slab, most of all where its atom is bonded to the surface. A bond here is a distance within about 0.4 Å of the sum of two covalent radii.", "scale": "The calculation gives only differences, so each functional is made to match one measured line of each element, which no shift depends on: P 2p3/2 at 137.04 eV in PH3 gas (our estimate from the 136.87 eV of Perry et al., 1974, on a later calibration); Cu 2p3/2 at 932.7 eV from the Fermi level in copper (as given by the X-Ray Data Booklet).", "known_errors": "Our lab check was on faces of metals, clean and with atoms or small molecules. r²SCAN missed 19 measured shifts of the substrate's own top atoms by 0.07 eV on average, or 20% of their mean size (RPBE by 0.06 eV and PBEsol by 0.06 eV), and by 0.1 at most, and had the right sign in 15 of the 15 of 0.2 eV or more. It missed 34 binding energies by 0.20 eV on average, or 0.05% (RPBE by 0.26 eV and PBEsol by 0.27 eV), and by 0.7 at most. In a change of those from one species or surface to another it missed by 0.29 eV, or 23% of the changes' mean size. That met our own marks. It had no case like this one, with such a species on this sort of substrate, so these values' errors may be larger. On the molecules by which we chose the PAW files, r²SCAN's shifts differed on average from those of all-electron PySCF, whose whole core relaxes, by 0.25 eV for P (7%; 6 molecules; 0.10 eV in the final-state part alone) and 0.09 eV for Cu (16%; 3 molecules; 0.10 eV in the final-state part alone). In tests on Al, Cu or Ru, a line moved by 0.02 eV on average and 0.07 at most with the holes twice as far apart, at the same coverage (6 holes, in PBEsol); by 0.01 eV on average and 0.02 at most with a finer k-mesh (6 holes, in PBEsol); by 0.04 eV on average and 0.14 at most with a cutoff of 600 eV and exact projectors (6 holes, in r²SCAN). At the top of a tall species the holes' distance moved one by 0.11 eV. No thicker slab of a metal was tested. No shift of a surface species from a free molecule was checked against measurements, and such a one also has the error of the face's vacuum level. The lines are for this coverage, and include the field of the species in the other cells. In three PBEsol tests outside metals, a quarter of the coverage moved a line by 0.14 to 0.37 eV, or 14 to 27% of the species' change to the vacuum level. A line also depends on its structure: bonds 0.02 Å shorter moved one molecule's Hf 4f by 0.22 eV.", "substrate": {"about": "Its own lines are of a hole in a supercell of 64 atoms of the bulk crystal, at the slab's calculated lattice. The scales' crystals have lattices of their own, so even a pure metal's line can differ a little from the one that sets its scale.", "binding_energy_eV": {"Cu 2p3/2": {"r²SCAN": 932.8, "RPBE": 932.81, "PBEsol": 932.81}}, "clean_face's_work_function_eV": {"r²SCAN": 4.85, "RPBE": 4.61, "PBEsol": 4.92}, "work_function_with_the_species_in_r²SCAN_eV": 4.04}, "lines": [{"line": "P 2p3/2", "atom": "P1", "which_is": "P in PH3, bonded to 3 H, and to Cu of the surface", "atoms_like_it_with_itself": 1, "bond_lengths_ang": {"H": [1.41, 1.41, 1.41], "surface Cu": [2.22]}, "height_over_the_clean_face's_outermost_heavy_atom_ang": 2.3, "binding_energy_eV": {"r²SCAN": 131.02, "RPBE": 130.98, "PBEsol": 130.91}, "shifts": [{"from": "free PH3's P bonded to 3 H", "eV": {"r²SCAN": -1.17, "RPBE": -1.45, "PBEsol": -1.21}, "initial-state_part_in_r²SCAN_eV": 2.03, "final-state_part_in_r²SCAN_eV": -3.2}], "in_r²SCAN": {"bader_charge_without_and_with_the_hole_e": [1.54, 0.3], "species'_gain_of_bader_electrons_with_the_hole": 0.7, "correction_for_the_hole's_images_already_included_eV": -0.03}}, {"line": "Cu 2p3/2", "atom": "Cu2", "which_is": "surface Cu bonded to 9 Cu, and to P of the species", "atoms_like_it_with_itself": 1, "bond_lengths_ang": {"Cu": "2.54 to 2.56", "species P": [2.22]}, "height_over_the_clean_face's_outermost_heavy_atom_ang": 0.1, "binding_energy_eV": {"r²SCAN": 933.18, "RPBE": 933.18, "PBEsol": 933.17}, "shifts": [{"from": "the substrate's own line", "eV": {"r²SCAN": 0.37, "RPBE": 0.37, "PBEsol": 0.36}, "initial-state_part_in_r²SCAN_eV": 0.53, "final-state_part_in_r²SCAN_eV": -0.16}], "in_r²SCAN": {"bader_charge_without_and_with_the_hole_e": [0.01, 0.52], "correction_for_the_hole's_images_already_included_eV": 0.0}}], "agreement_of_the_functionals": {"shifts_whose_sign_they_agree_on": 2, "shifts_whose_sign_they_disagree_on": 0, "their_mean_span": "0.15 eV, or 19% of the shifts' mean size"}, "clean_face's_top_atoms'_binding_energies_in_r²SCAN_eV": ["Cu bonded to 9 Cu, 0.0 Å deep: 932.48", "Cu bonded to 12 Cu, 2.0 Å deep: 932.77"], "structure": {"about": "In Å, with z along the outward normal. The atoms with lines are numbered, and the rest of the species and the slab's nearest atoms follow.", "cell_ang": [[10.07, 0.0, 0.0], [-5.035, 8.721, 0.0], [0.0, 0.0, 20.0]], "atoms": ["P1 0.00 0.00 0.00", "Cu2 -0.01 0.01 -2.22", "H -1.06 -0.61 0.70", "H 1.06 -0.62 0.69", "H 0.01 1.22 0.70", "Cu 2.53 0.01 -2.33", "Cu 1.26 2.21 -2.34", "Cu -1.28 -2.19 -2.34", "Cu -2.55 0.01 -2.33", "Cu 1.26 -2.19 -2.33", "Cu -1.28 2.21 -2.33", "Cu -1.25 0.73 -4.33", "Cu 1.24 0.73 -4.33", "Cu 0.00 -1.43 -4.33"]}, "run_times": ["the ground state of a slab in VASP, in PBEsol and then RPBE and then r²SCAN (68 atoms): 1,222 s on 16 vCPUs (AMD EPYC).", "a core hole of a slab in VASP, in PBEsol and then RPBE and then r²SCAN, 2 runs (68 atoms): 1,520 to 1,861 s each on 16 vCPUs (AMD EPYC, Intel Xeon)."]}